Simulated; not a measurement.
{"formula": "Y3Ir2In", "space_group": "P4/mmm", "property": "plasma frequency and Fermi velocity", "method": {"name": "r²SCAN", "program": "The DFT code and BoltzTraP2 26.3.1", "known_error": "In our tests on 28 metals, its plasma frequencies missed the measured ones by 13% in the median and were mostly too high, most of all in the magnets Fe and FeSn, at 1.7 and 2.6 times the measured."}, "notes": ["BoltzTraP2 interpolated the bands from 945 irreducible k-points. The sums over the Fermi surface are at 300 K, without spin–orbit coupling. The plasma frequency is Drude's, unscreened. All electrons are taken to have one mean free path λ, which isn't calculated. Correlations that make electrons heavier are left out.", "These are the figures of the magnetic order that is given, and can change much with that order."], "caution": "The crystal's structure or ground state is in some doubt; see the notes after the results.", "structure": {"cell": {"a": 3.382, "c": 11.691}, "sites": [["Y", "1a", 0, 0, 0], ["Y", "2g", 0, 0, 0.2968], ["Ir", "2h", 0.5, 0.5, 0.1524], ["In", "1d", 0.5, 0.5, 0.5]], "relaxed_in": "r²SCAN", "starting_structure": "a calculated one from the Alexandria database"}, "values": {"plasma_frequency_eV": 4.42, "rms_fermi_velocity_1e5_m_per_s": 6.31, "resistivity_times_mean_free_path_1e-16_ohm_m2": 17.2, "lowest_plasma_frequency_eV": 4.34, "highest_plasma_frequency_eV": 4.56, "resistivity_times_mean_free_path_along_best_axis_1e-16_ohm_m2": 16.8, "resistivity_times_mean_free_path_along_worst_axis_1e-16_ohm_m2": 17.4}, "ground_state": {"method": "r²SCAN", "program": "dft", "energy_above_hull_meV_per_atom": 32, "magnetic_order": "antiferromagnetic", "kind_of_order_is_decided_in_this_method": false}, "notes_on_the_results": {"notes": ["The plasma frequency is 4.34 eV in the ab plane and 4.56 along c, with a root mean square of 4.42. On their own k-mesh, these sums have 0.42 states per eV and atom at the Fermi level.", "The resistivity times λ is 17.4 × 10⁻¹⁶ Ω m² in the ab plane and 16.8 along c, with a harmonic mean of 17.2.", "The remaining notes are on the crystal's structure and ground state.", "The magnetic order is undecided, since the lowest states are too close to rank with confidence. DFT often gives a metal weak moments that the real one lacks, so this one's may not be real."]}, "run_times": {"this_property": ["r²SCAN single point with band energies (6 atoms, 600 k-points, bands at 72 k-points, spin-polarised): 44 s on 4 vCPUs (AMD EPYC).", "r²SCAN single point with band energies, 6 runs (6 atoms, 600 k-points, spin-polarised): from 15 s (bands at 162 k-points) to 34 s (bands at 945 k-points) on 16 vCPUs (AMD EPYC), summing to 2.5 min.", "BoltzTraP2, band interpolation and Boltzmann transport, 4 runs (6 atoms): from 25 s (12 bands, 162 irreducible k-points) to 33 s (14 bands, 385 irreducible k-points) on 4 vCPUs (AMD EPYC), summing to 1.9 min.", "Together these used 50 vCPU-minutes."]}}